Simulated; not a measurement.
{"formula": "FePdIrO6", "space_group": "P-31c", "property": "relaxed structure and formation energy", "method": {"name": "r²SCAN+U (U = 2.5 eV on Fe)", "program": "Our DFT code, and our DFT code for spin–orbit coupling, in r²SCAN's locally collinear form", "known_error": "On oxides and halides with a U in our tests, it missed measured formation enthalpies by 0.03 eV per atom and volumes by 1% on average. Its competing phases and elements may have used any of our builds. Put on one zero, their energies agreed within 0.13 meV per atom in nine of ten, but about one magnetic run in fifty ended in another state."}, "notes": ["A learned potential took the relaxation's first steps, and DFT finished it. No distortion of lower symmetry was looked for, except any that an order of spins or orbitals brings, so the crystal may be unstable against one.", "The values with spin–orbit coupling rest on a further run, with no atom moved and the spins started along c. All the others leave it out. In our tests on six compounds, our DFT code and VASP differed by 0.01 eV per atom on average in the coupling's effect on the formation energy.", "The hull is built from a list of measured and predicted phases of these elements, in the same method. Most of those were relaxed by a learned potential and then loosely by DFT, which in a few left the potential's cell as it was.", "The energies of the metals with a U, and of O₂, F₂ and Cl₂, each have a shift that is fitted to measured formation enthalpies.", "The states at the Fermi level are averaged over about 0.1 eV.", "Our list of phases has no other structure of this formula, so none was compared.", "The magnetic orders were compared without spin–orbit coupling, which is strong on Ir, and can change which is lowest.", "r²SCAN+U can choose the wrong magnetic order, or give one to a crystal that really has none."], "caution": "Some of these results are doubtful; see the notes after them.", "structure": {"cell": {"a": 5.028, "c": 8.585}, "sites": [["Fe", "2c", "1/3", "2/3", 0.25], ["Pd", "2b", 0, 0, 0], ["Ir", "2d", "2/3", "1/3", 0.25], ["O", "12i", 0.0034, 0.3489, 0.6268]], "relaxed_in": "r²SCAN+U (U = 2.5 eV on Fe)", "before_relaxation": {"source": "a calculated one from the Alexandria database", "space_group": "P-31c", "cell": {"a": 5.103, "c": 8.71}, "sites": [["Fe", "2c", "1/3", "2/3", 0.25], ["Pd", "2b", 0, 0, 0], ["Ir", "2d", "2/3", "1/3", 0.25], ["O", "12i", 0.005, 0.3528, 0.6268]]}}, "values": {"formation_energy_eV_per_atom": -0.934, "energy_above_hull_meV_per_atom": 84, "band_gap_eV": 0.0, "states_at_fermi_level_per_eV_per_atom": 0.26, "unenhanced_sommerfeld_coefficient_mJ_per_K2_per_mol_of_atoms": 0.62, "density_g_per_cm3": 7.96, "volume_Å3_per_atom": 10.44, "magnetic_order": "ferrimagnetic", "kind_of_order_is_decided_in_this_method": true, "net_moment_μB_per_formula_unit": 3.0, "formation_energy_with_spin_orbit_eV_per_atom": -0.947, "band_gap_with_spin_orbit_eV": 0.0, "states_at_fermi_level_with_spin_orbit_per_eV_per_atom": 0.29, "dimensions_of_bonding": 3, "is_polar": false, "nearest_neighbours_Å": {"Ir–O": 1.94, "Fe–O": 1.96, "Pd–O": 2.06}, "neighbours": {"Fe": "6 O at 1.96 Å [FeO₆ octahedron, angles 83 to 94°]", "Pd": "6 O at 2.06 Å [PdO₆ octahedron, angles 85 to 95°]", "Ir": "6 O at 1.94 Å [IrO₆ octahedron, angles 85 to 93°]", "O": "1 Ir at 1.94 Å, 1 Fe at 1.96 Å and 1 Pd at 2.06 Å"}, "shortest_distances_of_other_pairs_Å": {"Fe–Ir": 2.9, "Fe–Pd": 3.61, "Pd–Ir": 3.61}, "lowest_mixture_of_other_formulas": [{"formula": "PdIrO4", "space_group": "P2/m", "share_of_atoms": 0.667, "formation_energy_eV_per_atom": -0.817, "structure_is_from": "our own calculations"}, {"formula": "Fe2O3", "space_group": "R-3c", "share_of_atoms": 0.278, "formation_energy_eV_per_atom": -1.703, "structure_is_from": "the Materials Project"}, {"formula": "O2", "share_of_atoms": 0.056}], "energy_above_that_mixture_meV_per_atom": 84}, "notes_on_the_results": {"notes": ["Through its 6 O, Fe shares edges with 3 Ir, and corners with 6 Pd. Through its 6 O, Pd shares corners with 6 Fe and 6 Ir. Through its 6 O, Ir shares edges with 3 Fe, and corners with 6 Pd.", "The formation energy is relative to Fe's fitted energy, fcc Pd (ferromagnetic in r²SCAN, unlike the real metal; the moments lower that metal by about 10 meV per Pd atom), fcc Ir and O₂'s fitted energy.", "Occupations of the d shells' natural orbitals, out of 1 for each spin, with U = 2.5 eV on Fe: Fe, majority 1.00, 0.99 × 2, 0.96 × 2 and minority 0.27 × 2, 0.12, 0.11 × 2.", "The electrons with a U may settle in several states, and this is the lowest that a search found in this cell.", "It has no gap, as the valence and conduction bands overlap, by at least 0.44 eV.", "With spin–orbit coupling it has no gap, as the valence and conduction bands, of both spins together, overlap by at least 0.42 eV. Without it there is none, as they overlap by at least 0.44 eV. The two overlaps come from different k-points, so a change in them needn't all be the coupling's.", "The crystal comes out as a metal with its U, which suits insulators: a U favours moments, and an order of charges or orbitals that would open a gap can be missed.", "That build's U acts on slightly different orbitals, and its runs started from the ground state's moments, but not from its filling of the orbitals. Of the runs with and without the coupling, our DFT code warned, as it usually does for a metal with a U, that a state with another order of spins, orbitals or charges may be lower and have a gap.", "With spin–orbit coupling, Ir's spin density can point many ways within each atom, and r²SCAN has no unique form for that. The run with it takes the locally collinear form, which follows the spin's direction at each point. The gap and Ir's spin can depend strongly on that choice, and on the code. The projected form, which is our DFT code's default and takes only the spin along one axis, tends to give narrower gaps, and the multicollinear form wider ones. None is known to be the most accurate. We haven't tested this form's energies or densities of states against another code."]}, "run_times": {"relaxation_and_ground_state": ["The learned potential PET-OMat, first guess at the structure, which DFT may not use (18 atoms): 8 s on 4 vCPUs (Intel Xeon).", "Our DFT code, r²SCAN+U single point, 8 runs (18 atoms): from 11 s (48 k-points, spin-polarised, light settings) to 21 s (144 k-points, spin-polarised, light settings) on 4 vCPUs (AMD EPYC), summing to 2.1 min.", "Our DFT code, r²SCAN+U single point, 21 runs (spin-polarised): from 9 s (18 atoms, 196 k-points, light settings) to 45 s (36 atoms, 96 k-points, light settings) on 16 vCPUs, summing to 6.8 min.", "Our DFT code, r²SCAN+U search for the lowest filling of the orbitals, 2 runs (18 atoms, 18 k-points, spin-polarised, light settings): 13 to 68 s each on 4 vCPUs (AMD EPYC).", "Our DFT code, r²SCAN+U relaxation, 3 runs (18 atoms, 320 k-points, spin-polarised): from 22 s (5 steps) to 34 s (6 steps) on 16 vCPUs (AMD EPYC), summing to 81 s.", "Our DFT code, r²SCAN+U single point with band energies, 6 runs (18 atoms, 600 k-points, spin-polarised): from 19 s (bands at 39 k-points) to 44 s (bands at 474 k-points) on 16 vCPUs (AMD EPYC), summing to 2.5 min.", "Our DFT code, r²SCAN+U single point with band energies (18 atoms, 144 k-points, bands at 18 k-points, with the density of states on a finer mesh, spin-polarised): 3.1 min on 4 vCPUs (Intel Xeon).", "Our DFT code, r²SCAN+U+SOC single point with band energies (18 atoms, 144 k-points, bands at 18 k-points, with a search for the band edges over many further k-points, with the density of states on a finer mesh): 57 min on 4 vCPUs (Intel Xeon).", "Together these used 7.1 vCPU-hours."]}}